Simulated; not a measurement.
{"formula": "BiOAt", "space_group": "P4/nmm", "property": "refractive index and optical absorption", "method": {"name": "r²SCAN with spin–orbit coupling, by independent particles, with the shift that would give HSE06's gap without the coupling, and without excitons, local fields or phonons", "program": "dft", "known_error": "In our tests it missed 15 measured gaps of compounds of Tl, Pb or Bi by 0.4 eV on average, mostly too low, and eight refractive indices were 4% too high."}, "notes": ["Each transition is smeared by 0.1 eV, which limits how well an onset is placed.", "Local fields would lower the index and the absorption most for light polarised perpendicular to its layers. In our tests on four layered semiconductors, that index less the one within the layers was 0.2 to 0.6 too high, so a large birefringence may be half the real one, and a small one many times too small or of the wrong sign.", "The remaining notes are on the crystal's structure and ground state.", "Nearly all the compounds of At from which the hull is built are copies of like elements' compounds, so a missing competing phase is likelier than usual.", "Spin–orbit coupling, left out unless a result names it, is strong in At. In our r²SCAN tests it raised four astatides' formation energies by 0.2 eV per At atom, lowered KAtF₄'s by as much, and narrowed the astatides' gaps by up to 0.9 eV.", "The ground state's two gaps alone don't show whether spin–orbit coupling has inverted the bands.", "The gap in r²SCAN+rVV10 is typically 20 to 30% too narrow, by our tests.", "With spin–orbit coupling a gap in r²SCAN+rVV10 is usually too narrow, unless the bands are inverted, so it needn't be nearer the real one than the gap without."], "caution": "Some of these results are doubtful; see the notes after them.", "structure": {"origin_choice": 2, "cell": {"a": 4.024, "c": 9.531}, "sites": [["Bi", "2c", 0.25, 0.25, 0.1265], ["O", "2a", 0.75, 0.25, 0], ["At", "2c", 0.25, 0.25, 0.6687]], "relaxed_in": "r²SCAN+rVV10", "starting_structure": "a guess, made by putting other elements into another crystal's structure, with its cell estimated from like compounds, by learned potentials and a fit to DFT's volumes"}, "values": {"refractive_index_at_long_wavelengths": 3.28, "electronic_permittivity": 10.8, "refractive_index_at_589_nm": 3.49, "refractive_index_at_589_nm_by_polarisation": {"across c": 3.5, "along c": 3.47}, "birefringence_at_long_wavelengths": 0.501, "birefringence_at_589_nm": 0.029, "abbe_number": null, "onset_of_direct_absorption_at_1_per_μm_eV": 0.86, "onset_above_band_gap_eV": 0.08, "onset_of_direct_absorption_at_10_per_μm_eV": 1.68, "direct_absorption_at_589_nm_per_μm": 18, "efficiency_of_an_ideal_solar_cell_0.5_μm_thick_by_direct_absorption_percent": 23.4}, "ground_state": {"method": "r²SCAN+rVV10", "program": "dft", "energy_above_hull_meV_per_atom": 0, "magnetic_order": "none"}, "notes_on_the_results": {"notes": ["Every transition is moved up by 0.34 eV, which without the coupling would make the least direct gap 2.00 eV, as in HSE06. The coupling narrows r²SCAN's least direct gap by 1.14 eV, to 0.52 eV, which the shift makes 0.86 eV. It narrows r²SCAN's band gap by 0.74 eV, and the same change turns the 1.52 eV in HSE06 into 0.78 eV.", "Some polarisation reaches 1 per μm at 0.86 eV, and at 1.31 eV all of them do, a spread of 0.45 eV. By axis, it is first reached at 0.86 eV across c and 1.31 eV along c.", "Up to 8 eV, the mean ε₂, smoothed by 0.1 eV, has peaks of 10 at 2.8 eV and 11 at 4.6 eV.", "Light of 589 nm lies above the direct gap, so the index there is the real part of a complex one, which we haven't tested and which can change fast with the wavelength. The mean index rises by 0.0973 from 656 to 486 nm, for an Abbe number of 25.5, which doesn't count, since the crystal absorbs at or near those wavelengths.", "Sunlight (AM1.5G) offers 55.9 mA/cm² above the band gap of 0.78 eV, of which a film 500 nm thick on a mirror, with no reflection at its front, absorbs 51.5 by direct transitions. With only the radiative loss of a perfect absorber with that gap, a film's efficiency would be 23.4%.", "Without the coupling, by the same functional and shift, absorption would reach 1 per μm at 2.05 eV, which is 0.53 eV above its band gap of 1.52 eV; the spread between polarisations would be 0.55 eV; at 589 nm the absorption would be 1.5 per μm and the index 3.26; a film's efficiency would be 14.5%."]}, "run_times": {"this_property": ["r²SCAN single point, 2 runs (6 atoms): 4 s (64 k-points) and 6 s (256 k-points) on 4 vCPUs (AMD EPYC).", "r²SCAN single point with band energies, 3 runs (6 atoms, 64 k-points): from 4 s (bands at 17 k-points) to 16 s (bands at 56 k-points) on 4 vCPUs, summing to 25 s.", "HSE06 single point with band energies (6 atoms, 147 k-points, bands at 4 k-points): 22 s on 16 vCPUs (AMD EPYC).", "r²SCAN+SOC single point with band energies (6 atoms, 64 k-points, with a search for the band edges over many further k-points): 62 s on 16 vCPUs (Intel Xeon).", "r²SCAN+SOC single point with independent-particle optics (6 atoms, 216 k-points, 13,824-point k-mesh for the optics, 58 empty bands): 24 min on 32 vCPUs (Intel Xeon).", "r²SCAN single point with independent-particle optics (6 atoms, 216 k-points, 13,824-point k-mesh for the optics, 29 empty bands): 3.2 min on 16 vCPUs (Intel Xeon).", "r²SCAN single point with independent-particle optics (6 atoms, 100 k-points, 29 empty bands, k·p interpolation between the k-points): 47 s on 4 vCPUs (AMD EPYC).", "Together these used 14 vCPU-hours."]}}